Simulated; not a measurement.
{"material": "amorphous SiO₂/largely crystalline HfO₂ with an oxide layer of 75% Mo and 25% Ba", "family": "dipole layers between amorphous silica and largely crystalline hafnia", "design": {"dopant": "Mo", "codopant": "Ba", "share": 25}, "added_cations_1e14_per_cm2": {"Ba": 1.81, "Mo": 5.44}, "method": "Learned potentials made this structure. NEP89 quenched the two films, and PET-MAD relaxed them, and then, with every mass set to 25 u, melted the middle of the stack at 5000 K, held it at 3200 K for 4.5 ps, cooled it to 1400 K in 9 ps and then to 100 K, and relaxed it. r²SCAN at 500 eV (PAW, Γ point, dipole correction) then relaxed it for up to 12 steps, towards 0.12 eV/Å. Atoms tagged 0 stayed where the potentials put them, and those tagged 2 moved as one body. The undoped stacks' and crystalline oxides' values were calculated beforehand in the DFT code, with the same PAW files. A threshold shift is the vacuum step of a blank, which is the same stack with a layer of HfO₂, less this stack's.", "check_against_measurements": "This method missed its check: for six elements, differences between mean shifts were 0.32 V off, where 0.25 was allowed and predicting no change gives 0.44. That supports a large change's direction, and not its size. The other quantities are unchecked. No measured shift was compared for Ba. No measured shift was compared for Mo.", "limits": "There is no silicon channel, gate metal or fixed charge, and the layer was put at the interface by hand. The potentials have no explicit long-range electrostatics. PET-MAD's energies favour large dipoles more than r²SCAN's do, so it probably exaggerates differences between layers. The slab's free faces can set its gap. The melt's height is fixed by an assumed volume for each oxide, which the added thickness mostly repeats.", "note": "This is one small glass. Its step scatters from glass to glass by 0.6 to 1.2 V, depending on the layer, so only the mean of many is a prediction. A state's shares are as the DFT code divides it among the atoms, and another division would give other shares.", "zero_of_the_shifts": "The blank only adds HfO₂ to HfO₂, which should shift nothing, yet its vacuum step lies 0.26 ± 0.05 V from that of the stack with no layer, for an unknown cause. So the zero of these shifts is unsure by about that much, and those from the blank were mostly more negative than the measured ones.", "threshold_shift_of_all_cells_V": {"mean": -0.727, "standard_error": 0.089, "cells": 125, "mean_from_the_stack_with_no_layer": -0.458}, "r2SCAN": {"vacuum_step_hafnia_less_silica_eV": -1.572, "slab_gap_eV": 1.488, "highest_filled_state_shares": {"Si": 0.04, "O": 0.94, "Hf": 0.0, "Mo": 0.0, "Ba": 0.02}, "lowest_empty_state_shares": {"Si": 0.0, "O": 0.38, "Hf": 0.03, "Mo": 0.59, "Ba": 0.0}, "threshold_shift_V": -0.733, "largest_force_left_eV_per_angstrom": 0.103, "dopants": {"Ba": {"effective_coordination_number": 6.69, "oxygen_bond_angstrom": 2.761, "share_of_its_oxygens_on_Si": 0.43, "share_of_its_oxygens_on_Hf": 0.43}, "Mo": {"effective_coordination_number": 4.22, "oxygen_bond_angstrom": 1.811, "share_of_its_oxygens_on_Si": 0.15, "share_of_its_oxygens_on_Hf": 0.58}}, "Si_O_Si_bridges": 44, "oxygens_on_one_Si": 8, "O_O_bonds": 0}, "structure_from_the_learned_potentials": {"cell_angstrom": [10.5, 10.5, 31.0], "elements": "Si O Si Si Si O O Si O O Si O O O O O Si O Si O O O O Si O Si Si O O O O Si O O O Si Si Si O O O Si Si Si Si O Si O O O O O O Si O O Si O O O O O O O O O Si O O Si O O Hf Hf O O O O Hf O Hf O O O O O O O Hf O O O O Hf Hf O O O Hf Hf O O Hf Hf O O O Hf O O O O O O O Hf Hf O Hf O O O O O O O O Hf O Hf O Hf Hf O O Hf O Hf O Hf O Hf Hf O O O O O O O Mo O O Mo O O O Mo Mo O Ba Mo O O O Mo O O O O O Ba", "tags": "0001010000011000011101010110001101000011101101101010110000110100111010112122212111221112112122221221222122112211222122111122111212112112212211111111111111111111111111111111", "positions_angstrom": [[4.517, 4.554, 6.444], [3.075, 4.313, 7.138], [4.161, 9.939, 6.462], [8.072, 7.366, 12.507], [8.043, 7.101, 6.527], [2.843, 2.536, 11.995], [4.951, 3.144, 5.788], [3.866, 0.668, 8.942], [1.1, 3.578, 8.804], [8.564, 9.489, 8.893], [5.426, 1.963, 6.805], [8.479, 0.771, 11.02], [7.056, 2.986, 11.178], [9.339, 2.092, 8.533], [1.422, 2.11, 6.697], [8.844, 5.83, 5.931], [1.598, 0.598, 7.278], [5.231, 7.938, 12.062], [2.29, 3.053, 13.456], [8.291, 8.606, 11.445], [9.036, 8.365, 6.589], [3.309, 4.252, 13.949], [6.899, 2.22, 7.37], [0.559, 7.083, 13.44], [2.257, 0.732, 8.756], [5.586, 6.474, 11.407], [8.912, 9.805, 10.488], [7.51, 6.721, 8.025], [4.508, 1.939, 8.159], [8.569, 0.456, 6.636], [2.398, 10.4, 11.853], [0.903, 9.885, 12.062], [5.689, 4.797, 7.551], [5.09, 9.254, 14.591], [2.621, 10.382, 6.242], [6.006, 6.187, 8.324], [9.541, 4.578, 6.646], [8.461, 1.982, 7.151], [4.427, 5.475, 12.02], [5.565, 6.23, 9.847], [0.04, 9.802, 10.709], [9.264, 9.726, 7.426], [3.453, 5.766, 13.332], [5.463, 7.978, 13.719], [1.624, 3.633, 7.251], [2.43, 1.787, 14.45], [8.482, 2.382, 11.408], [5.227, 0.574, 5.99], [9.246, 4.437, 14.956], [0.638, 4.596, 6.387], [8.831, 2.56, 13.04], [5.017, 7.252, 7.603], [0.239, 0.341, 13.233], [3.534, 1.049, 11.862], [9.304, 4.631, 8.28], [4.519, 5.859, 5.453], [5.155, 7.275, 5.976], [0.322, 10.137, 7.47], [9.54, 6.743, 12.902], [4.316, 0.809, 10.476], [6.736, 7.377, 5.592], [7.136, 6.168, 11.868], [4.384, 8.617, 5.555], [4.37, 9.854, 8.101], [0.963, 8.448, 12.731], [9.716, 3.265, 10.728], [9.862, 3.184, 14.137], [8.979, 3.137, 6.129], [7.12, 7.8, 13.792], [10.008, 3.449, 9.165], [1.894, 6.188, 13.094], [10.064, 9.982, 15.848], [3.508, 2.849, 24.026], [1.821, 6.521, 21.371], [8.751, 1.438, 23.541], [3.51, 1.477, 25.501], [1.761, 3.967, 23.724], [5.64, 0.001, 19.676], [0.009, 2.852, 24.022], [5.446, 7.768, 19.718], [5.404, 1.212, 21.428], [3.496, 5.244, 21.695], [5.256, 1.438, 23.54], [3.506, 6.736, 25.472], [8.814, 5.021, 19.869], [10.435, 7.912, 21.839], [7.152, 4.14, 17.897], [1.763, 9.224, 23.712], [5.129, 6.471, 21.406], [0.414, 0.225, 18.784], [7.008, 4.297, 25.545], [5.131, 5.011, 19.813], [3.505, 4.294, 25.547], [0.012, 8.107, 23.993], [5.256, 5.445, 25.11], [8.757, 3.964, 23.73], [6.374, 5.055, 15.256], [3.514, 9.533, 25.531], [8.761, 0.182, 25.118], [10.488, 8.847, 19.928], [5.256, 3.965, 23.735], [0.01, 4.297, 25.539], [7.011, 8.103, 23.997], [3.496, 3.864, 20.182], [0.008, 6.737, 25.464], [5.254, 6.692, 23.518], [3.64, 2.525, 21.81], [8.757, 6.426, 21.423], [5.266, 9.221, 23.715], [1.761, 6.696, 23.514], [0.029, 5.374, 21.69], [5.326, 2.455, 19.721], [7.006, 1.479, 25.502], [0.013, 9.534, 25.531], [0.01, 1.478, 25.492], [6.998, 3.994, 19.998], [3.512, 8.104, 23.994], [7.006, 6.737, 25.473], [4.463, 1.085, 18.344], [1.599, 2.39, 20.366], [2.824, 0.534, 19.563], [3.642, 10.498, 21.847], [8.752, 6.693, 23.515], [7.015, 9.534, 25.536], [6.952, 2.621, 21.806], [1.759, 4.886, 19.911], [0.753, 10.44, 21.345], [1.76, 5.445, 25.103], [7.005, 0.048, 21.825], [7.006, 2.851, 24.028], [10.185, 2.648, 21.9], [7.135, 9.132, 20.327], [8.758, 5.445, 25.105], [7.528, 2.681, 15.712], [6.948, 7.854, 21.876], [5.263, 0.183, 25.119], [1.764, 1.44, 23.539], [10.46, 3.895, 20.298], [8.761, 9.222, 23.713], [1.764, 0.183, 25.117], [8.571, 6.173, 16.721], [8.649, 1.344, 21.421], [3.978, 0.333, 14.99], [6.96, 5.355, 21.532], [4.367, 6.804, 14.187], [1.594, 7.755, 19.848], [4.552, 0.941, 13.126], [0.25, 2.919, 18.268], [5.225, 7.01, 16.948], [3.539, 7.722, 21.894], [1.453, 1.626, 18.378], [8.543, 2.501, 19.798], [0.768, 3.584, 13.412], [5.364, 8.342, 17.957], [10.269, 8.211, 17.851], [8.804, 10.301, 20.089], [1.833, 1.03, 16.733], [7.647, 4.386, 16.172], [10.228, 6.824, 16.757], [8.688, 7.782, 19.928], [5.997, 3.257, 13.29], [0.747, 0.402, 15.038], [2.176, 9.798, 14.936], [4.13, 9.583, 17.508], [10.264, 2.037, 15.254], [2.198, 0.926, 21.472], [0.42, 7.214, 15.054], [3.138, 2.694, 18.329], [0.71, 5.632, 17.415], [6.996, 9.066, 17.909], [4.952, 1.293, 16.414], [8.484, 0.983, 17.53]]}, "structure_after_r2SCAN": {"cell_angstrom": [10.5, 10.5, 31.0], "elements": "Si O Si Si Si O O Si O O Si O O O O O Si O Si O O O O Si O Si Si O O O O Si O O O Si Si Si O O O Si Si Si Si O Si O O O O O O Si O O Si O O O O O O O O O Si O O Si O O Hf Hf O O O O Hf O Hf O O O O O O O Hf O O O O Hf Hf O O O Hf Hf O O Hf Hf O O O Hf O O O O O O O Hf Hf O Hf O O O O O O O O Hf O Hf O Hf Hf O O Hf O Hf O Hf O Hf Hf O O O O O O O Mo O O Mo O O O Mo Mo O Ba Mo O O O Mo O O O O O Ba", "tags": "0001010000011000011101010110001101000011101101101010110000110100111010112122212111221112112122221221222122112211222122111122111212112112212211111111111111111111111111111111", "positions_angstrom": [[4.517, 4.554, 6.444], [3.075, 4.313, 7.138], [4.161, 9.939, 6.462], [8.122, 7.188, 12.427], [8.043, 7.101, 6.527], [2.824, 2.287, 12.062], [4.951, 3.144, 5.788], [3.866, 0.668, 8.942], [1.1, 3.578, 8.804], [8.564, 9.489, 8.893], [5.426, 1.963, 6.805], [8.611, 0.664, 11.055], [7.124, 2.833, 11.15], [9.339, 2.092, 8.533], [1.422, 2.11, 6.697], [8.844, 5.83, 5.931], [1.598, 0.598, 7.278], [5.262, 7.752, 12.077], [2.329, 2.826, 13.534], [8.317, 8.486, 11.429], [9.036, 8.365, 6.589], [3.367, 4.037, 13.953], [6.899, 2.22, 7.37], [0.591, 6.838, 13.36], [2.257, 0.732, 8.756], [5.614, 6.306, 11.392], [8.957, 9.692, 10.485], [7.51, 6.721, 8.025], [4.508, 1.939, 8.159], [8.569, 0.456, 6.636], [2.457, 10.133, 11.759], [0.954, 9.653, 12.003], [5.689, 4.797, 7.551], [5.187, 9.01, 14.623], [2.621, 10.382, 6.242], [6.006, 6.187, 8.324], [9.541, 4.578, 6.646], [8.461, 1.982, 7.151], [4.497, 5.264, 12.014], [5.515, 6.176, 9.828], [0.082, 9.589, 10.658], [9.264, 9.726, 7.426], [3.504, 5.543, 13.317], [5.529, 7.745, 13.72], [1.624, 3.633, 7.251], [2.49, 1.565, 14.528], [8.566, 2.279, 11.406], [5.227, 0.574, 5.99], [9.285, 4.19, 15.07], [0.638, 4.596, 6.387], [8.886, 2.437, 13.041], [5.017, 7.252, 7.603], [0.316, 0.142, 13.157], [3.537, 0.822, 11.862], [9.304, 4.631, 8.28], [4.519, 5.859, 5.453], [5.155, 7.275, 5.976], [0.322, 10.137, 7.47], [9.581, 6.523, 12.775], [4.341, 0.754, 10.472], [6.736, 7.377, 5.592], [7.184, 6.018, 11.755], [4.384, 8.617, 5.555], [4.37, 9.854, 8.101], [0.996, 8.221, 12.687], [9.755, 3.222, 10.732], [9.891, 2.964, 14.204], [8.979, 3.137, 6.129], [7.189, 7.564, 13.752], [10.008, 3.449, 9.165], [1.948, 5.963, 13.049], [10.022, 9.645, 15.679], [3.243, 2.481, 23.926], [1.565, 6.171, 21.274], [8.486, 1.07, 23.44], [3.245, 1.108, 25.4], [1.496, 3.599, 23.623], [5.367, -0.357, 19.596], [-0.256, 2.484, 23.921], [5.193, 7.436, 19.59], [5.155, 0.847, 21.348], [3.248, 4.883, 21.62], [4.992, 1.07, 23.44], [3.241, 6.368, 25.371], [8.567, 4.643, 19.788], [10.179, 7.55, 21.734], [6.894, 3.892, 17.795], [1.498, 8.855, 23.612], [4.875, 6.126, 21.3], [0.193, -0.124, 18.702], [6.744, 3.929, 25.444], [4.864, 4.675, 19.715], [3.24, 3.926, 25.446], [-0.253, 7.738, 23.892], [4.992, 5.077, 25.009], [8.492, 3.596, 23.629], [6.364, 4.806, 15.099], [3.249, 9.164, 25.43], [8.496, -0.186, 25.017], [10.248, 8.495, 19.826], [4.991, 3.596, 23.634], [-0.254, 3.929, 25.438], [6.746, 7.735, 23.896], [3.242, 3.522, 20.111], [-0.257, 6.368, 25.364], [4.989, 6.324, 23.418], [3.372, 2.148, 21.723], [8.503, 6.067, 21.318], [5.001, 8.853, 23.614], [1.496, 6.328, 23.413], [-0.226, 5.016, 21.604], [5.066, 2.117, 19.657], [6.741, 1.11, 25.401], [-0.252, 9.166, 25.43], [-0.254, 1.11, 25.391], [6.732, 3.643, 19.897], [3.248, 7.736, 23.893], [6.741, 6.369, 25.372], [4.248, 0.761, 18.268], [1.348, 2.045, 20.294], [2.588, 0.189, 19.516], [3.388, 10.125, 21.79], [8.488, 6.325, 23.414], [6.75, 9.165, 25.435], [6.688, 2.264, 21.72], [1.51, 4.542, 19.83], [0.51, 10.076, 21.276], [1.495, 5.077, 25.002], [6.755, -0.315, 21.723], [6.741, 2.482, 23.927], [9.904, 2.294, 21.781], [6.9, 8.782, 20.222], [8.493, 5.076, 25.004], [7.488, 2.441, 15.616], [6.691, 7.489, 21.76], [4.999, -0.186, 25.018], [1.499, 1.072, 23.438], [10.222, 3.554, 20.209], [8.496, 8.854, 23.612], [1.499, -0.186, 25.016], [8.426, 5.895, 16.708], [8.382, 0.998, 21.307], [3.98, 0.038, 14.986], [6.702, 4.995, 21.426], [4.406, 6.592, 14.171], [1.35, 7.405, 19.752], [4.548, 0.644, 13.119], [-0.005, 2.557, 18.181], [5.093, 6.712, 16.826], [3.288, 7.368, 21.78], [1.224, 1.292, 18.324], [8.204, 2.105, 19.656], [0.817, 3.384, 13.531], [5.168, 8.038, 17.846], [10.111, 7.881, 17.729], [8.574, 9.94, 20.002], [1.714, 0.653, 16.718], [7.547, 4.135, 16.13], [10.113, 6.496, 16.64], [8.453, 7.42, 19.814], [5.995, 2.954, 13.224], [0.741, 0.11, 14.985], [2.187, 9.524, 14.857], [3.958, 9.3, 17.33], [10.237, 1.729, 15.234], [1.958, 0.553, 21.373], [0.376, 6.921, 14.972], [2.893, 2.344, 18.267], [0.599, 5.33, 17.329], [6.801, 8.761, 17.844], [4.923, 1.03, 16.42], [8.283, 0.591, 17.366]]}, "run_times": ["melt and quench of 2 cells with the learned potential PET-MAD, 64 runs (172 atoms): 2,215 to 5,011 s each on 4 vCPUs (AMD EPYC, Intel Xeon).", "r²SCAN relaxation, 128 runs (172 atoms): 112 to 2,247 s each on 16 vCPUs (AMD EPYC, Intel Xeon).", "HSE06 single point, 4 runs (172 atoms): 556 to 752 s each on 16 vCPUs (AMD EPYC, Intel Xeon)."]}